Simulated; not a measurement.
{"formula": "Pb2O3", "space_group": "Pmn2_1", "property": "band gap", "method": {"name": "HSE06, without phonons or spin–orbit coupling, but for the values that name the coupling", "program": "dft", "known_error": "In our tests on 27 semiconductors to which it gave under 1 eV, HSE06 missed the measured gap by 0.2 eV on average."}, "notes": ["HSE06's band edges were sought on its k-mesh, at points where the ground state's bands lie at or near their edges, and where its own levels pointed to a narrower gap. So a place that symmetry doesn't fix is usually taken from those bands, and is only rough.", "The change that spin–orbit coupling makes to the gap is from HSE06 made self-consistent with it.", "Coordinates of k are in the reciprocal axes of the conventional cell."], "caution": "The crystal's structure or ground state is in some doubt; see the notes after the results.", "structure": {"cell": {"a": 3.529, "b": 7.31, "c": 5.673}, "sites": [["Pb", "2a", 0, 0.0997, 0], ["Pb", "2a", 0, 0.386, 0.4788], ["O", "2a", 0, 0.4066, 0.0392], ["O", "2a", 0, 0.8537, 0.2573], ["O", "2a", 0, 0.8619, 0.7504]], "relaxed_in": "r²SCAN", "starting_structure": "a calculated one from the Alexandria database"}, "values": {"band_gap_eV": 0.91, "gap_type": "indirect", "valence_top_at": "near k = (0.25, 0.03, 0.5)", "conduction_bottom_at": "zone-boundary point k = (0, 0.5, 0)", "least_direct_gap_eV": 1.25, "least_direct_gap_at": "zone-boundary point k = (0, 0.5, 0)", "band_gap_with_spin_orbit_eV": 0.88, "least_direct_gap_with_spin_orbit_eV": 1.24}, "ground_state": {"method": "r²SCAN", "program": "dft", "energy_above_hull_meV_per_atom": 93, "band_gap_eV": 0.43, "band_gap_with_spin_orbit_eV": 0.42, "magnetic_order": "none"}, "notes_on_the_results": {"notes": ["The remaining notes are on the crystal's structure and ground state.", "Another structure of this formula, one from the Materials Project in space group P2_1/c, lies 85 meV per atom below the crystal."]}, "run_times": {"this_property": ["HSE06 single point with band energies, 2 runs (10 atoms): 14 s (45 k-points, bands at 2 k-points) and 23 s (108 k-points, bands at 7 k-points) on 16 vCPUs (AMD EPYC).", "HSE06+SOC single point with band energies (10 atoms, 45 k-points, bands at 2 k-points): 60 s on 16 vCPUs (AMD EPYC).", "Together these used 26 vCPU-minutes."]}}